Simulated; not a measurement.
{"formula": "BiPtF7", "space_group": "P2_1/c", "property": "band gap", "method": {"name": "HSE06, without phonons or spin–orbit coupling, but for the values that name the coupling", "program": "dft", "known_error": "We have no test on such crystals, and in our tests on nine compounds of Pd, Pt or Ir without moments, none an oxide, fluoride or chloride, HSE06 missed the measured gap by 0.3 eV on average, either way."}, "notes": ["If this gap lies between the filled and the empty d levels of Pt, excitations within that shell can absorb light far below it.", "HSE06's band edges were sought on its k-mesh, at points where the ground state's bands lie at or near their edges, and where its own levels pointed to a narrower gap. So a place that symmetry doesn't fix is usually taken from those bands, and is only rough.", "The change that spin–orbit coupling makes to the gap is from HSE06 made self-consistent with it.", "HSE06's band edges weren't searched for again with the coupling, so its gap with that may really be narrower.", "Coordinates of k are in the reciprocal axes of the conventional cell."], "caution": "The crystal's structure or ground state is in some doubt; see the notes after the results.", "values": {"band_gap_eV": 4.15, "gap_type": "indirect", "valence_top_at": "zone-boundary point k = (0, 0.5, 0)", "conduction_bottom_at": "Γ", "least_direct_gap_eV": 4.22, "least_direct_gap_at": "near k = (0, 0.4, 0)", "band_gap_with_spin_orbit_eV": 3.72, "least_direct_gap_with_spin_orbit_eV": 3.81}, "structure": {"cell": {"a": 9.082, "b": 5.483, "c": 12.167, "beta": 118.34}, "sites": [["Bi", "4e", 0.1864, 0.2359, 0.262], ["Pt", "4e", 0.269, 0.7417, 0.0395], ["F", "4e", 0.0247, 0.7482, 0.9482], ["F", "4e", 0.0312, 0.6039, 0.7293], ["F", "4e", 0.2542, 0.5689, 0.1733], ["F", "4e", 0.2755, 0.0415, 0.1258], ["F", "4e", 0.2686, 0.0664, 0.4591], ["F", "4e", 0.2902, 0.5791, 0.4099], ["F", "4e", 0.4899, 0.2241, 0.3661]], "relaxed_in": "r²SCAN", "starting_structure": "a guess, made by putting other elements into another crystal's structure, and relaxing or resizing it with learned potentials"}, "ground_state": {"method": "r²SCAN", "program": "dft", "energy_above_hull_meV_per_atom": 0, "band_gap_eV": 2.64, "band_gap_with_spin_orbit_eV": 2.24, "magnetic_order": "none"}, "notes_on_the_results": {"notes": ["The remaining notes are on the crystal's structure and ground state.", "The ground state's band edges weren't searched for again with spin–orbit coupling, so its gap with that may be too wide."]}, "run_times": {"this_property": ["HSE06 single point with band energies (36 atoms, 30 k-points, bands at 6 k-points): 45 s on 32 vCPUs (AMD EPYC).", "HSE06 single point with band energies (36 atoms, 9 k-points, bands at 3 k-points): 29 s on 16 vCPUs (AMD EPYC).", "HSE06+SOC single point with band energies (36 atoms, 9 k-points, bands at 3 k-points): 2.1 min on 32 vCPUs (AMD EPYC).", "Together these used 1.7 vCPU-hours."]}}